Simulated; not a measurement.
{"formula": "TlTiO(PO4)", "space_group": "Pna2_1", "property": "relaxed structure and ground state", "method": {"name": "PBE", "program": "dft", "in_general": "The crystal is relaxed with density functional theory in a plane-wave PAW code, using PBE, a GGA functional, with spin. DFT starts from a learned potential's guess (PET-MAD or PET-OMat) where that lies near the starting structure, and from the starting structure too where the guess goes far. A few collinear magnetic orders are tried wherever a moment survives, and the relaxation keeps the starting symmetry unless such an order lowers it. All this is at 0 K, for perfectly ordered crystals, without zero-point energy, spin–orbit coupling, a Hubbard U or long-range dispersion forces.", "caveats": ["Spin–orbit coupling, which is left out, may narrow this gap. In our tests on 202 insulators with thallium, pooled over methods from PBE and r²SCAN to hybrids and G₀W₀, it took 0.15 eV off the gap in the median, and up to 1.0."]}, "structure": {"cell": {"a": 13.121, "b": 6.576, "c": 10.695}, "sites": [["Tl", "4a", 0.1024, 0.1945, 0], ["Tl", "4a", 0.1172, 0.788, 0.2459], ["Ti", "4a", 0.1304, 0.4993, 0.5704], ["Ti", "4a", 0.2451, 0.7659, 0.8207], ["P", "4a", 0.0012, 0.3387, 0.3131], ["P", "4a", 0.1813, 0.0051, 0.5617], ["O", "4a", 0.0137, 0.5383, 0.689], ["O", "4a", 0.0146, 0.4868, 0.4239], ["O", "4a", 0.0944, 0.7992, 0.8349], ["O", "4a", 0.0988, 0.2073, 0.2949], ["O", "4a", 0.1151, 0.1955, 0.5886], ["O", "4a", 0.1157, 0.815, 0.5317], ["O", "4a", 0.2226, 0.4606, 0.4328], ["O", "4a", 0.2223, 0.5508, 0.6862], ["O", "4a", 0.2491, 0.4622, 0.177], ["O", "4a", 0.247, 0.5459, 0.9473]], "relaxed_in": "PBE", "starting_structure": "a measured one from the Crystallography Open Database", "before_relaxation": {"space_group": "Pna2_1", "cell": {"a": 12.906, "b": 6.468, "c": 10.519}, "sites": [["Tl", "4a", 0.1027, 0.1958, 0], ["Tl", "4a", 0.1139, 0.79, 0.2428], ["Ti", "4a", 0.1283, 0.5003, 0.576], ["Ti", "4a", 0.2471, 0.7686, 0.825], ["P", "4a", 0.0012, 0.3343, 0.317], ["P", "4a", 0.1815, 0.0026, 0.5642], ["O", "4a", 0.0116, 0.539, 0.693], ["O", "4a", 0.0145, 0.482, 0.427], ["O", "4a", 0.0941, 0.805, 0.833], ["O", "4a", 0.0999, 0.204, 0.3], ["O", "4a", 0.1143, 0.19, 0.594], ["O", "4a", 0.115, 0.813, 0.534], ["O", "4a", 0.223, 0.465, 0.435], ["O", "4a", 0.2234, 0.545, 0.689], ["O", "4a", 0.2463, 0.459, 0.178], ["O", "4a", 0.2458, 0.545, 0.949]]}}, "values": {"volume_Å3_per_atom": 14.42, "density_g_per_cm3": 5.23, "formation_energy_eV_per_atom": -2.347, "band_gap_eV": 2.77, "least_direct_gap_eV": 2.82, "magnetic_order": "none"}, "measured": ["Measured at 293 K: a = 12.906 Å, b = 6.468 Å and c = 10.519 Å (European Journal of Solid State and Inorganic Chemistry 33, 607, 1996; COD 4030820). The relaxed volume is 5.1% larger. In the measured cell, the relaxed fractional coordinates put every atom within 0.08 Å of its measured place."], "notes_on_the_results": {"notes": ["Relaxed TlTiO(PO₄): space group Pna2_1, 64 atoms in the primitive cell, 14.42 Å³ per atom, 5.23 g/cm³", "Neighbours: Tl1 has 9 O at 2.72 to 3.22 Å [1 more O at 3.80 Å]. Tl2 has 8 O at 2.80 to 3.27 Å [1 more O at 3.48 Å]. Ti1 and Ti2 have 6 O at 1.76 to 2.18 Å [TiO₆ octahedron, uneven bonds, angles 80 to 101°]. P1 and P2 have 4 O at 1.54 to 1.57 Å. O1, O6 and O10 have 1 P at 1.55 to 1.57 Å, 1 Ti at 1.98 to 2.13 Å (P–O–Ti 132 to 134°) and 2 Tl at 2.82 to 3.27 Å. O2, O4 and O9 have 1 P at 1.54 to 1.56 Å, 1 Ti at 2.01 to 2.18 Å (P–O–Ti 131 to 134°) and 2 Tl (1 at 2.72 to 2.85 and 1 at 3.06 to 3.22 Å). O3 has 1 P at 1.56 Å, 1 Ti at 2.00 Å (P–O–Ti 136°) and 1 Tl at 3.14 Å. O5 has 1 P at 1.55 Å and 1 Ti at 2.02 Å (P–O–Ti 137°). O7 has 2 Ti at 1.80 and 1.92 Å (139° apart) and 2 Tl at 2.86 and 3.25 Å. O8 has 2 Ti at 1.76 and 2.04 Å (137° apart) and 2 Tl at 2.80 and 3.19 Å. The shortest Tl–P distance is 3.40 Å, Ti–Ti 3.49 Å, Tl–Ti 3.71 Å and Tl–Tl 3.76 Å.", "Formation energy: −2.347 eV per atom, from hcp Tl (space group P6_3/mmc), hcp Ti (space group P6_3/mmc), black P (space group Cmce; measured enthalpies usually start from red P or else from white P, which lies higher) and O₂ molecules.", "Magnetism: no moments survive from a start with parallel spins.", "Band gap (PBE): 2.77 eV, indirect, from the zone-boundary point k = (0, 0, 0.5) to Γ. At their nearest, the two edges' k-points lie 0.29 Å⁻¹ apart. The least direct gap is 2.82 eV, at Γ. Spin–orbit coupling, which is left out, may narrow this gap. In our tests on 202 insulators with thallium, pooled over methods from PBE and r²SCAN to hybrids and G₀W₀, it took 0.15 eV off the gap in the median, and up to 1.0. Here k is in the reciprocal axes of the conventional cell."]}, "run_times": {"this_calculation": ["The learned potential PET-MAD, first guess at the structure, which DFT may not use (64 atoms): 16 s on 4 vCPUs (AMD EPYC).", "PBE single point (64 atoms, 12 k-points, spin-polarised): 77 s on 16 vCPUs (Intel Xeon).", "PBE relaxation, 2 runs (64 atoms): 37 s (12 k-points, 8 steps) and 37 s (54 k-points, 2 steps) on 16 vCPUs (Intel Xeon).", "PBE single point with band energies, 2 runs (64 atoms, 12 k-points): 65 s (bands at 40 k-points) and 90 s (bands at 25 k-points) on 16 vCPUs (AMD EPYC).", "Together these used 83 vCPU-minutes."]}}